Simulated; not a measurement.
{"material": "amorphous Y₀.₇Ti₀.₃O₁.₆₅ on GaN", "family": "amorphous insulators on GaN and silicon carbide", "design": {"channel": "GaN", "host": "Y", "guest": "Ti", "share": 0.3, "nitrogen": 0}, "what": "one periodic stack of amorphous Y₀.₇Ti₀.₃O₁.₆₅ and GaN(0001), with two interfaces", "formula": "Ga120Ti12Y28H18N120O75", "method": "Quenched from the melt with the learned potential PET-MAD, and partly relaxed in r²SCAN with the channel's inner planes held. The barriers use this stack's line-up, HSE06 edges for the channel, and dielectric-dependent PBE0 edges for the vibrating glass. The channel is two mirrored halves, whose backs are capped with hydrogen and face each other across a gap.", "check_against_measurements": {"summary": "Barriers for holes were compared with 18 photoemission values from three groups, mostly of simple oxides on GaN. A change of insulator within one group's values was 0.63 eV off, against 1.03 eV for predicting no change, but among the metal oxides alone it was hardly better than predicting no change. Barriers for electrons failed the same check (1.6 eV off, no better than no change), and oxynitrides, the interface's own dipole and the other properties are unchecked.", "properties": {"barrier for holes": {"bar": "missed, with an error in a change of 0.63 eV, where 0.5 was allowed and predicting no change gives 1.03", "least_change_taken_as_resolved": "0.65 eV"}}, "failed": {"barrier for electrons": "an error in a change of 1.63 eV, against a bar of 0.50 and 1.60 for predicting no change"}}, "known_limit": "Against 12 measured cases on GaN and SiC, ten of this method's conduction edges were within about 0.8 eV, as often high as low. MgO's was about 3 eV too low, and that of an oxide of Al and Ti 1.5 eV too high. So a change in the barrier for electrons between insulators was no better than predicting none.", "caveats": ["By our own rule, a cell is partly crystallised if its cations' strongest Bragg peak is over half a perfect crystal's. Glassy ones have 0.15 to 0.4 of it, and some lie between.", "The hybrid's gaps of these glasses can miss those of real films by about 2 eV either way. Silica's is 9.9 eV against a measured 8.9 (Afanas'ev and Stesmans, 2000), and MgO's barriers on GaN are 2.3 eV for holes and 0.1 for electrons, against a measured 1.2 and 2.8 (Supardan and colleagues, 2019)."], "quench_ps": 13.8, "partly_crystallised": false, "strongest_bragg_peak_of_the_cations": 0.287, "barriers_ev": {"electrons": 1.022, "holes": 1.349}, "r2scan_gap_at_one_k_point_ev": 2.307, "largest_force_left_ev_angstrom": 0.075, "structure_from_learned_potential": {"lattice_angstrom": [[9.567, 5.524, 0.0], [-9.567, 5.524, 0.0], [0.0, 0.0, 45.674]], "sites_fractional": [["Ga", 0.997, 0.4993, 0.6139], ["Ga", 0.1681, 0.8334, 0.6134], ["Ga", 0.9975, 0.0054, 0.6125], ["Ga", 0.1671, 0.3343, 0.615], ["Ga", 0.3332, 0.6668, 0.6166], ["Ga", 0.3247, 0.1598, 0.618], ["Ga", 0.5031, 0.498, 0.6162], ["Ga", 0.666, 0.833, 0.6054], ["Ga", 0.5002, 0.0031, 0.6159], ["Ga", 0.6599, 0.33, 0.6171], ["Ga", 0.837, 0.6715, 0.6162], ["Ga", 0.8331, 0.171, 0.6141], ["N", 0.1679, 0.665, 0.6002], ["N", 0.3346, 0.0008, 0.6005], ["N", 0.1671, 0.1692, 0.6002], ["N", 0.3366, 0.5014, 0.6021], ["N", 0.4982, 0.8339, 0.6007], ["N", 0.4933, 0.3283, 0.6019], ["N", 0.6673, 0.6657, 0.6003], ["N", 0.8296, 0.0028, 0.5989], ["N", 0.6659, 0.1676, 0.6007], ["N", 0.8272, 0.5004, 0.6015], ["N", 0.9996, 0.8369, 0.6003], ["N", 0.0017, 0.3344, 0.5999], ["Ga", 0.1668, 0.6662, 0.5577], ["Ga", 0.3336, 0.001, 0.558], ["Ga", 0.1685, 0.1679, 0.5577], ["Ga", 0.3339, 0.5002, 0.5586], ["Ga", 0.497, 0.8335, 0.557], ["Ga", 0.4987, 0.3316, 0.5588], ["Ga", 0.6668, 0.6638, 0.5568], ["Ga", 0.8349, 0.0026, 0.556], ["Ga", 0.6664, 0.1671, 0.5581], ["Ga", 0.8318, 0.4994, 0.5584], ["Ga", 0.9999, 0.8333, 0.5576], ["Ga", 0.0009, 0.3338, 0.5575], ["N", 0.0, 0.5, 0.5434], ["N", 0.1667, 0.8333, 0.5434], ["N", 0.0, 0.0, 0.5434], ["N", 0.1667, 0.3333, 0.5434], ["N", 0.3333, 0.6667, 0.5434], ["N", 0.3333, 0.1667, 0.5434], ["N", 0.5, 0.5, 0.5434], ["N", 0.6667, 0.8333, 0.5434], ["N", 0.5, 0.0, 0.5434], ["N", 0.6667, 0.3333, 0.5434], ["N", 0.8333, 0.6667, 0.5434], ["N", 0.8333, 0.1667, 0.5434], ["Ga", 0.0, 0.5, 0.5006], ["Ga", 0.1667, 0.8333, 0.5006], ["Ga", 0.0, 0.0, 0.5006], ["Ga", 0.1667, 0.3333, 0.5006], ["Ga", 0.3333, 0.6667, 0.5006], ["Ga", 0.3333, 0.1667, 0.5006], ["Ga", 0.5, 0.5, 0.5006], ["Ga", 0.6667, 0.8333, 0.5006], ["Ga", 0.5, 0.0, 0.5006], ["Ga", 0.6667, 0.3333, 0.5006], ["Ga", 0.8333, 0.6667, 0.5006], ["Ga", 0.8333, 0.1667, 0.5006], ["N", 0.1667, 0.6667, 0.4866], ["N", 0.3333, 1.0, 0.4866], ["N", 0.1667, 0.1667, 0.4866], ["N", 0.3333, 0.5, 0.4866], ["N", 0.5, 0.8333, 0.4866], ["N", 0.5, 0.3333, 0.4866], ["N", 0.6667, 0.6667, 0.4866], ["N", 0.8333, 1.0, 0.4866], ["N", 0.6667, 0.1667, 0.4866], ["N", 0.8333, 0.5, 0.4866], ["N", 0.0, 0.8333, 0.4866], ["N", 1.0, 0.3333, 0.4866], ["Ga", 0.1667, 0.6667, 0.4437], ["Ga", 0.3333, 1.0, 0.4437], ["Ga", 0.1667, 0.1667, 0.4437], ["Ga", 0.3333, 0.5, 0.4437], ["Ga", 0.5, 0.8333, 0.4437], ["Ga", 0.5, 0.3333, 0.4437], ["Ga", 0.6667, 0.6667, 0.4437], ["Ga", 0.8333, 1.0, 0.4437], ["Ga", 0.6667, 0.1667, 0.4437], ["Ga", 0.8333, 0.5, 0.4437], ["Ga", 0.0, 0.8333, 0.4437], ["Ga", 1.0, 0.3333, 0.4437], ["N", 0.0, 0.5, 0.4297], ["N", 0.1667, 0.8333, 0.4297], ["N", 0.0, 0.0, 0.4297], ["N", 0.1667, 0.3333, 0.4297], ["N", 0.3333, 0.6667, 0.4297], ["N", 0.3333, 0.1667, 0.4297], ["N", 0.5, 0.5, 0.4297], ["N", 0.6667, 0.8333, 0.4297], ["N", 0.5, 0.0, 0.4297], ["N", 0.6667, 0.3333, 0.4297], ["N", 0.8333, 0.6667, 0.4297], ["N", 0.8333, 0.1667, 0.4297], ["Ga", 0.0, 0.5, 0.3869], ["Ga", 0.1667, 0.8333, 0.3869], ["Ga", 0.0, 0.0, 0.3869], ["Ga", 0.1667, 0.3333, 0.3869], ["Ga", 0.3333, 0.6667, 0.3869], ["Ga", 0.3333, 0.1667, 0.3869], ["Ga", 0.5, 0.5, 0.3869], ["Ga", 0.6667, 0.8333, 0.3869], ["Ga", 0.5, 0.0, 0.3869], ["Ga", 0.6667, 0.3333, 0.3869], ["Ga", 0.8333, 0.6667, 0.3869], ["Ga", 0.8333, 0.1667, 0.3869], ["N", 0.1667, 0.6667, 0.3728], ["N", 0.3333, 1.0, 0.3728], ["N", 0.1667, 0.1667, 0.3728], ["N", 0.3333, 0.5, 0.3728], ["N", 0.5, 0.8333, 0.3728], ["N", 0.5, 0.3333, 0.3728], ["N", 0.6667, 0.6667, 0.3728], ["N", 0.8333, 1.0, 0.3728], ["N", 0.6667, 0.1667, 0.3728], ["N", 0.8333, 0.5, 0.3728], ["N", 0.0, 0.8333, 0.3728], ["N", 1.0, 0.3333, 0.3728], ["H", 0.3333, 1.0, 0.3505], ["H", 0.1667, 0.1667, 0.3505], ["H", 0.3333, 0.5, 0.3505], ["H", 0.5, 0.8333, 0.3505], ["H", 0.6667, 0.6667, 0.3505], ["H", 0.6667, 0.1667, 0.3505], ["H", 0.8333, 0.5, 0.3505], ["H", 0.0, 0.8333, 0.3505], ["H", 1.0, 0.3333, 0.3505], ["Ga", 0.0002, 0.4962, 0.9979], ["Ga", 0.1604, 0.8269, 0.9977], ["Ga", 0.9954, 0.9921, 0.0006], ["Ga", 0.1685, 0.3345, 0.0018], ["Ga", 0.3338, 0.6698, 0.9999], ["Ga", 0.3241, 0.1587, 0.0003], ["Ga", 0.4988, 0.4938, 0.9996], ["Ga", 0.6637, 0.8223, 0.0004], ["Ga", 0.5053, 0.9976, 0.0008], ["Ga", 0.6663, 0.328, 0.0001], ["Ga", 0.8324, 0.6604, 0.9973], ["Ga", 0.8357, 0.1623, 0.9997], ["N", 0.163, 0.6631, 0.0136], ["N", 0.333, 0.994, 0.0125], ["N", 0.161, 0.1626, 0.0148], ["N", 0.337, 0.5026, 0.0139], ["N", 0.5021, 0.8305, 0.0147], ["N", 0.4962, 0.3257, 0.0136], ["N", 0.6669, 0.6591, 0.0135], ["N", 0.8288, 0.9923, 0.0141], ["N", 0.6696, 0.1643, 0.0141], ["N", 0.8334, 0.496, 0.013], ["N", 0.9963, 0.826, 0.0137], ["N", 0.9981, 0.3305, 0.0138], ["Ga", 0.1657, 0.6662, 0.0562], ["Ga", 0.3329, 0.9986, 0.0561], ["Ga", 0.1658, 0.166, 0.0571], ["Ga", 0.3345, 0.5011, 0.0567], ["Ga", 0.5004, 0.8328, 0.0571], ["Ga", 0.4996, 0.3324, 0.0565], ["Ga", 0.6674, 0.6657, 0.0564], ["Ga", 0.8328, 0.9991, 0.0567], ["Ga", 0.6674, 0.1666, 0.0568], ["Ga", 0.8341, 0.5002, 0.056], ["Ga", 0.9995, 0.8318, 0.0563], ["Ga", 0.9993, 0.3334, 0.0566], ["N", 0.0, 0.5, 0.0709], ["N", 0.1667, 0.8333, 0.0709], ["N", 0.0, 0.0, 0.0709], ["N", 0.1667, 0.3333, 0.0709], ["N", 0.3333, 0.6667, 0.0709], ["N", 0.3333, 0.1667, 0.0709], ["N", 0.5, 0.5, 0.0709], ["N", 0.6667, 0.8333, 0.0709], ["N", 0.5, 0.0, 0.0709], ["N", 0.6667, 0.3333, 0.0709], ["N", 0.8333, 0.6667, 0.0709], ["N", 0.8333, 0.1667, 0.0709], ["Ga", 0.0, 0.5, 0.1137], ["Ga", 0.1667, 0.8333, 0.1137], ["Ga", 0.0, 0.0, 0.1137], ["Ga", 0.1667, 0.3333, 0.1137], ["Ga", 0.3333, 0.6667, 0.1137], ["Ga", 0.3333, 0.1667, 0.1137], ["Ga", 0.5, 0.5, 0.1137], ["Ga", 0.6667, 0.8333, 0.1137], ["Ga", 0.5, 0.0, 0.1137], ["Ga", 0.6667, 0.3333, 0.1137], ["Ga", 0.8333, 0.6667, 0.1137], ["Ga", 0.8333, 0.1667, 0.1137], ["N", 0.1667, 0.6667, 0.1277], ["N", 0.3333, 1.0, 0.1277], ["N", 0.1667, 0.1667, 0.1277], ["N", 0.3333, 0.5, 0.1277], ["N", 0.5, 0.8333, 0.1277], ["N", 0.5, 0.3333, 0.1277], ["N", 0.6667, 0.6667, 0.1277], ["N", 0.8333, 1.0, 0.1277], ["N", 0.6667, 0.1667, 0.1277], ["N", 0.8333, 0.5, 0.1277], ["N", 0.0, 0.8333, 0.1277], ["N", 1.0, 0.3333, 0.1277], ["Ga", 0.1667, 0.6667, 0.1706], ["Ga", 0.3333, 1.0, 0.1706], ["Ga", 0.1667, 0.1667, 0.1706], ["Ga", 0.3333, 0.5, 0.1706], ["Ga", 0.5, 0.8333, 0.1706], ["Ga", 0.5, 0.3333, 0.1706], ["Ga", 0.6667, 0.6667, 0.1706], ["Ga", 0.8333, 1.0, 0.1706], ["Ga", 0.6667, 0.1667, 0.1706], ["Ga", 0.8333, 0.5, 0.1706], ["Ga", 0.0, 0.8333, 0.1706], ["Ga", 1.0, 0.3333, 0.1706], ["N", 0.0, 0.5, 0.1846], ["N", 0.1667, 0.8333, 0.1846], ["N", 0.0, 0.0, 0.1846], ["N", 0.1667, 0.3333, 0.1846], ["N", 0.3333, 0.6667, 0.1846], ["N", 0.3333, 0.1667, 0.1846], ["N", 0.5, 0.5, 0.1846], ["N", 0.6667, 0.8333, 0.1846], ["N", 0.5, 0.0, 0.1846], ["N", 0.6667, 0.3333, 0.1846], ["N", 0.8333, 0.6667, 0.1846], ["N", 0.8333, 0.1667, 0.1846], ["Ga", 0.0, 0.5, 0.2275], ["Ga", 0.1667, 0.8333, 0.2275], ["Ga", 0.0, 0.0, 0.2275], ["Ga", 0.1667, 0.3333, 0.2275], ["Ga", 0.3333, 0.6667, 0.2275], ["Ga", 0.3333, 0.1667, 0.2275], ["Ga", 0.5, 0.5, 0.2275], ["Ga", 0.6667, 0.8333, 0.2275], ["Ga", 0.5, 0.0, 0.2275], ["Ga", 0.6667, 0.3333, 0.2275], ["Ga", 0.8333, 0.6667, 0.2275], ["Ga", 0.8333, 0.1667, 0.2275], ["N", 0.1667, 0.6667, 0.2415], ["N", 0.3333, 1.0, 0.2415], ["N", 0.1667, 0.1667, 0.2415], ["N", 0.3333, 0.5, 0.2415], ["N", 0.5, 0.8333, 0.2415], ["N", 0.5, 0.3333, 0.2415], ["N", 0.6667, 0.6667, 0.2415], ["N", 0.8333, 1.0, 0.2415], ["N", 0.6667, 0.1667, 0.2415], ["N", 0.8333, 0.5, 0.2415], ["N", 0.0, 0.8333, 0.2415], ["N", 1.0, 0.3333, 0.2415], ["H", 0.3333, 1.0, 0.2638], ["H", 0.1667, 0.1667, 0.2638], ["H", 0.3333, 0.5, 0.2638], ["H", 0.5, 0.8333, 0.2638], ["H", 0.6667, 0.6667, 0.2638], ["H", 0.6667, 0.1667, 0.2638], ["H", 0.8333, 0.5, 0.2638], ["H", 0.0, 0.8333, 0.2638], ["H", 1.0, 0.3333, 0.2638], ["O", 0.8371, 0.7082, 0.6563], ["O", 0.0024, 0.4897, 0.9568], ["Y", 0.5284, 0.8541, 0.6854], ["O", 0.5226, 0.0063, 0.837], ["Y", 0.9754, 0.8366, 0.9274], ["O", 0.7038, 0.5255, 0.7119], ["O", 0.6113, 0.5528, 0.8494], ["Ti", 0.8415, 0.9198, 0.7875], ["O", 0.5052, 0.9957, 0.6561], ["O", 0.3793, 0.363, 0.7212], ["Y", 0.8288, 0.4758, 0.9316], ["O", 0.7268, 0.9233, 0.7584], ["O", 0.3633, 0.2469, 0.7833], ["O", 0.1674, 0.3305, 0.6567], ["Y", 0.7456, 0.5988, 0.8078], ["O", 0.6431, 0.2372, 0.7181], ["O", 0.2512, 0.5818, 0.7122], ["O", 0.8557, 0.2491, 0.7692], ["O", 0.1349, 0.3731, 0.8947], ["Ti", 0.509, 0.8395, 0.8214], ["Ti", 0.7916, 0.3469, 0.792], ["O", 0.6166, 0.4613, 0.9059], ["O", 0.2148, 0.0697, 0.8463], ["O", 0.4873, 0.235, 0.8567], ["Y", 0.1815, 0.6753, 0.8069], ["O", 0.8775, 0.198, 0.8528], ["Ti", 0.0746, 0.9213, 0.8239], ["O", 0.8338, 0.1311, 0.9592], ["O", 0.8708, 0.7809, 0.7771], ["Y", 0.1424, 0.6544, 0.6806], ["O", 0.266, 0.7063, 0.9015], ["Y", 0.2101, 0.1816, 0.7444], ["O", 0.9801, 0.0648, 0.7627], ["O", 0.5703, 0.6874, 0.6963], ["Y", 0.9147, 0.6644, 0.7366], ["O", 0.0026, 0.0258, 0.8997], ["Y", 0.1212, 0.1705, 0.9367], ["O", 0.5726, 0.5233, 0.7793], ["O", 0.5359, 0.5107, 0.6565], ["Y", 0.3222, 0.5551, 0.866], ["O", 0.1118, 0.8093, 0.7124], ["O", 0.678, 0.9802, 0.905], ["O", 0.749, 0.0141, 0.7055], ["Y", 0.9372, 0.4145, 0.8578], ["O", 0.7488, 0.3385, 0.8871], ["Ti", 0.6305, 0.4071, 0.8669], ["O", 0.5117, 0.7739, 0.8585], ["O", 0.3906, 0.8808, 0.7904], ["Y", 0.6465, 0.1116, 0.8749], ["O", 0.9831, 0.0409, 0.819], ["Y", 0.1961, 0.5194, 0.9344], ["Y", 0.5531, 0.3588, 0.7465], ["Ti", 0.1415, 0.7295, 0.8778], ["O", 0.3665, 0.6447, 0.8137], ["O", 0.3383, 0.0939, 0.7303], ["O", 0.4587, 0.9305, 0.7201], ["Y", 0.0583, 0.9188, 0.6773], ["O", 0.7554, 0.742, 0.9072], ["O", 0.3462, 0.6746, 0.6571], ["Ti", 0.0037, 0.1938, 0.6748], ["O", 0.5366, 0.9923, 0.9598], ["O", 0.2976, 0.1572, 0.9604], ["Y", 0.6497, 0.0801, 0.7459], ["O", 0.2916, 0.1205, 0.6575], ["O", 0.178, 0.3534, 0.9619], ["O", 0.6863, 0.8638, 0.8151], ["O", 0.8563, 0.1913, 0.6543], ["O", 0.1808, 0.3636, 0.7687], ["Y", 0.4031, 0.0941, 0.809], ["Y", 0.3349, 0.8776, 0.9341], ["O", 0.9866, 0.2935, 0.7048], ["Y", 0.821, 0.3445, 0.6841], ["O", 0.9789, 0.0312, 0.6516], ["O", 0.2941, 0.2171, 0.9013], ["O", 0.5145, 0.4867, 0.959], ["O", 0.0439, 0.0871, 0.7064], ["O", 0.1737, 0.9451, 0.7905], ["Ti", 0.5978, 0.6272, 0.9299], ["O", 0.9818, 0.4309, 0.8094], ["Ti", 0.686, 0.9793, 0.9438], ["O", 0.6381, 0.3006, 0.6567], ["Ti", 0.6864, 0.6273, 0.6831], ["O", 0.1914, 0.9065, 0.897], ["O", 0.8899, 0.7842, 0.8369], ["Y", 0.3548, 0.4889, 0.6872], ["O", 0.6656, 0.3197, 0.9595], ["Y", 0.0713, 0.1818, 0.8657], ["O", 0.1495, 0.833, 0.9573], ["O", 0.1539, 0.8199, 0.6529], ["Ti", 0.8622, 0.9703, 0.7255], ["Y", 0.4819, 0.2833, 0.936], ["O", 0.6512, 0.8032, 0.9581], ["O", 0.7545, 0.4189, 0.8316], ["Y", 0.2725, 0.8803, 0.7466], ["Y", 0.3668, 0.4433, 0.7966], ["O", 0.3293, 0.7, 0.9606], ["O", 0.2109, 0.3565, 0.834], ["O", 0.1069, 0.6588, 0.763], ["O", 0.7979, 0.4843, 0.771], ["Y", 0.0171, 0.2456, 0.7998], ["O", 0.8546, 0.8131, 0.7107], ["O", 0.9854, 0.4956, 0.6534], ["O", 0.6045, 0.2074, 0.783], ["O", 0.1506, 0.5905, 0.8537], ["Y", 0.4591, 0.1327, 0.6849], ["Y", 0.7227, 0.7936, 0.8639], ["O", 0.9587, 0.5223, 0.7121], ["O", 0.9724, 0.6173, 0.8935], ["O", 0.99, 0.982, 0.9606], ["O", 0.4591, 0.0914, 0.9053], ["Y", 0.0779, 0.458, 0.7401], ["Ti", 0.3182, 0.0934, 0.8819], ["O", 0.1468, 0.8068, 0.8398], ["O", 0.8295, 0.6492, 0.9562], ["O", 0.4494, 0.5938, 0.9097]]}, "structure_after_r2scan": {"lattice_angstrom": [[9.567, 5.524, 0.0], [-9.567, 5.524, 0.0], [0.0, 0.0, 45.674]], "sites_fractional": [["Ga", 0.999, 0.5025, 0.614], ["Ga", 0.168, 0.8377, 0.6145], ["Ga", 0.0013, 0.0063, 0.6151], ["Ga", 0.1697, 0.3369, 0.6142], ["Ga", 0.335, 0.6701, 0.6164], ["Ga", 0.3303, 0.1648, 0.6175], ["Ga", 0.5015, 0.4981, 0.6151], ["Ga", 0.6677, 0.8347, 0.6063], ["Ga", 0.502, 0.0051, 0.6167], ["Ga", 0.6645, 0.3342, 0.6171], ["Ga", 0.8366, 0.6726, 0.6152], ["Ga", 0.8358, 0.1739, 0.6146], ["N", 0.1692, 0.6696, 0.6007], ["N", 0.3367, 0.0029, 0.6009], ["N", 0.169, 0.1701, 0.6005], ["N", 0.3374, 0.5045, 0.6014], ["N", 0.5006, 0.8372, 0.601], ["N", 0.4977, 0.3312, 0.6014], ["N", 0.6662, 0.6663, 0.5999], ["N", 0.8337, 0.0046, 0.6003], ["N", 0.668, 0.1697, 0.6012], ["N", 0.8299, 0.5025, 0.6011], ["N", 0.0001, 0.839, 0.6005], ["N", 0.0035, 0.3372, 0.5999], ["Ga", 0.1669, 0.6671, 0.5581], ["Ga", 0.334, 0.0011, 0.5583], ["Ga", 0.1682, 0.1674, 0.558], ["Ga", 0.3339, 0.5007, 0.5582], ["Ga", 0.4975, 0.8341, 0.5573], ["Ga", 0.4994, 0.3318, 0.5586], ["Ga", 0.6666, 0.6642, 0.5568], ["Ga", 0.8359, 0.003, 0.5568], ["Ga", 0.6665, 0.1673, 0.5583], ["Ga", 0.8321, 0.4996, 0.5582], ["Ga", 0.0002, 0.8341, 0.5579], ["Ga", 0.001, 0.3343, 0.5575], ["N", 0.0, 0.5, 0.5434], ["N", 0.1667, 0.8333, 0.5434], ["N", 0.0, 0.0, 0.5434], ["N", 0.1667, 0.3333, 0.5434], ["N", 0.3333, 0.6667, 0.5434], ["N", 0.3333, 0.1667, 0.5434], ["N", 0.5, 0.5, 0.5434], ["N", 0.6667, 0.8333, 0.5434], ["N", 0.5, 0.0, 0.5434], ["N", 0.6667, 0.3333, 0.5434], ["N", 0.8333, 0.6667, 0.5434], ["N", 0.8333, 0.1667, 0.5434], ["Ga", 0.0, 0.5, 0.5006], ["Ga", 0.1667, 0.8333, 0.5006], ["Ga", 0.0, 0.0, 0.5006], ["Ga", 0.1667, 0.3333, 0.5006], ["Ga", 0.3333, 0.6667, 0.5006], ["Ga", 0.3333, 0.1667, 0.5006], ["Ga", 0.5, 0.5, 0.5006], ["Ga", 0.6667, 0.8333, 0.5006], ["Ga", 0.5, 0.0, 0.5006], ["Ga", 0.6667, 0.3333, 0.5006], ["Ga", 0.8333, 0.6667, 0.5006], ["Ga", 0.8333, 0.1667, 0.5006], ["N", 0.1667, 0.6667, 0.4866], ["N", 0.3333, 1.0, 0.4866], ["N", 0.1667, 0.1667, 0.4866], ["N", 0.3333, 0.5, 0.4866], ["N", 0.5, 0.8333, 0.4866], ["N", 0.5, 0.3333, 0.4866], ["N", 0.6667, 0.6667, 0.4866], ["N", 0.8333, 1.0, 0.4866], ["N", 0.6667, 0.1667, 0.4866], ["N", 0.8333, 0.5, 0.4866], ["N", 0.0, 0.8333, 0.4866], ["N", 1.0, 0.3333, 0.4866], ["Ga", 0.1667, 0.6667, 0.4437], ["Ga", 0.3333, 1.0, 0.4437], ["Ga", 0.1667, 0.1667, 0.4437], ["Ga", 0.3333, 0.5, 0.4437], ["Ga", 0.5, 0.8333, 0.4437], ["Ga", 0.5, 0.3333, 0.4437], ["Ga", 0.6667, 0.6667, 0.4437], ["Ga", 0.8333, 1.0, 0.4437], ["Ga", 0.6667, 0.1667, 0.4437], ["Ga", 0.8333, 0.5, 0.4437], ["Ga", 0.0, 0.8333, 0.4437], ["Ga", 1.0, 0.3333, 0.4437], ["N", 0.0, 0.5, 0.4297], ["N", 0.1667, 0.8333, 0.4297], ["N", 0.0, 0.0, 0.4297], ["N", 0.1667, 0.3333, 0.4297], ["N", 0.3333, 0.6667, 0.4297], ["N", 0.3333, 0.1667, 0.4297], ["N", 0.5, 0.5, 0.4297], ["N", 0.6667, 0.8333, 0.4297], ["N", 0.5, 0.0, 0.4297], ["N", 0.6667, 0.3333, 0.4297], ["N", 0.8333, 0.6667, 0.4297], ["N", 0.8333, 0.1667, 0.4297], ["Ga", 0.0, 0.5, 0.3869], ["Ga", 0.1667, 0.8333, 0.3869], ["Ga", 0.0, 0.0, 0.3869], ["Ga", 0.1667, 0.3333, 0.3869], ["Ga", 0.3333, 0.6667, 0.3869], ["Ga", 0.3333, 0.1667, 0.3869], ["Ga", 0.5, 0.5, 0.3869], ["Ga", 0.6667, 0.8333, 0.3869], ["Ga", 0.5, 0.0, 0.3869], ["Ga", 0.6667, 0.3333, 0.3869], ["Ga", 0.8333, 0.6667, 0.3869], ["Ga", 0.8333, 0.1667, 0.3869], ["N", 0.1667, 0.6667, 0.3728], ["N", 0.3333, 1.0, 0.3728], ["N", 0.1667, 0.1667, 0.3728], ["N", 0.3333, 0.5, 0.3728], ["N", 0.5, 0.8333, 0.3728], ["N", 0.5, 0.3333, 0.3728], ["N", 0.6667, 0.6667, 0.3728], ["N", 0.8333, 1.0, 0.3728], ["N", 0.6667, 0.1667, 0.3728], ["N", 0.8333, 0.5, 0.3728], ["N", 0.0, 0.8333, 0.3728], ["N", 1.0, 0.3333, 0.3728], ["H", 0.3333, 1.0, 0.3505], ["H", 0.1667, 0.1667, 0.3505], ["H", 0.3333, 0.5, 0.3505], ["H", 0.5, 0.8333, 0.3505], ["H", 0.6667, 0.6667, 0.3505], ["H", 0.6667, 0.1667, 0.3505], ["H", 0.8333, 0.5, 0.3505], ["H", 0.0, 0.8333, 0.3505], ["H", 1.0, 0.3333, 0.3505], ["Ga", 0.0013, 0.4979, 0.998], ["Ga", 0.1603, 0.8282, 0.9977], ["Ga", 0.9952, 0.9928, 0.0005], ["Ga", 0.1696, 0.3372, 0.001], ["Ga", 0.3345, 0.673, 0.9998], ["Ga", 0.3247, 0.1608, 0.9999], ["Ga", 0.5008, 0.4979, 0.9991], ["Ga", 0.6644, 0.8247, 0.0002], ["Ga", 0.5063, 0.9997, 0.0011], ["Ga", 0.6658, 0.3294, 0.9998], ["Ga", 0.8328, 0.6625, 0.997], ["Ga", 0.837, 0.1645, 0.0002], ["N", 0.1634, 0.6649, 0.0137], ["N", 0.3334, 0.996, 0.0123], ["N", 0.1612, 0.1644, 0.0142], ["N", 0.3377, 0.5048, 0.0134], ["N", 0.5032, 0.8328, 0.0147], ["N", 0.4964, 0.3283, 0.0132], ["N", 0.6682, 0.6618, 0.0134], ["N", 0.8296, 0.9939, 0.0142], ["N", 0.6707, 0.1667, 0.0142], ["N", 0.8336, 0.4976, 0.0126], ["N", 0.9966, 0.8276, 0.0137], ["N", 0.0001, 0.3327, 0.0138], ["Ga", 0.1657, 0.6665, 0.0562], ["Ga", 0.3329, 0.9989, 0.056], ["Ga", 0.1657, 0.1664, 0.0569], ["Ga", 0.3345, 0.5013, 0.0565], ["Ga", 0.5005, 0.833, 0.0571], ["Ga", 0.4995, 0.3328, 0.0563], ["Ga", 0.6676, 0.6661, 0.0564], ["Ga", 0.8328, 0.9991, 0.0568], ["Ga", 0.6675, 0.1671, 0.0569], ["Ga", 0.8341, 0.5005, 0.0558], ["Ga", 0.9993, 0.8319, 0.0563], ["Ga", 0.9998, 0.3338, 0.0566], ["N", 0.0, 0.5, 0.0709], ["N", 0.1667, 0.8333, 0.0709], ["N", 0.0, 0.0, 0.0709], ["N", 0.1667, 0.3333, 0.0709], ["N", 0.3333, 0.6667, 0.0709], ["N", 0.3333, 0.1667, 0.0709], ["N", 0.5, 0.5, 0.0709], ["N", 0.6667, 0.8333, 0.0709], ["N", 0.5, 0.0, 0.0709], ["N", 0.6667, 0.3333, 0.0709], ["N", 0.8333, 0.6667, 0.0709], ["N", 0.8333, 0.1667, 0.0709], ["Ga", 0.0, 0.5, 0.1137], ["Ga", 0.1667, 0.8333, 0.1137], ["Ga", 0.0, 0.0, 0.1137], ["Ga", 0.1667, 0.3333, 0.1137], ["Ga", 0.3333, 0.6667, 0.1137], ["Ga", 0.3333, 0.1667, 0.1137], ["Ga", 0.5, 0.5, 0.1137], ["Ga", 0.6667, 0.8333, 0.1137], ["Ga", 0.5, 0.0, 0.1137], ["Ga", 0.6667, 0.3333, 0.1137], ["Ga", 0.8333, 0.6667, 0.1137], ["Ga", 0.8333, 0.1667, 0.1137], ["N", 0.1667, 0.6667, 0.1277], ["N", 0.3333, 1.0, 0.1277], ["N", 0.1667, 0.1667, 0.1277], ["N", 0.3333, 0.5, 0.1277], ["N", 0.5, 0.8333, 0.1277], ["N", 0.5, 0.3333, 0.1277], ["N", 0.6667, 0.6667, 0.1277], ["N", 0.8333, 1.0, 0.1277], ["N", 0.6667, 0.1667, 0.1277], ["N", 0.8333, 0.5, 0.1277], ["N", 0.0, 0.8333, 0.1277], ["N", 1.0, 0.3333, 0.1277], ["Ga", 0.1667, 0.6667, 0.1706], ["Ga", 0.3333, 1.0, 0.1706], ["Ga", 0.1667, 0.1667, 0.1706], ["Ga", 0.3333, 0.5, 0.1706], ["Ga", 0.5, 0.8333, 0.1706], ["Ga", 0.5, 0.3333, 0.1706], ["Ga", 0.6667, 0.6667, 0.1706], ["Ga", 0.8333, 1.0, 0.1706], ["Ga", 0.6667, 0.1667, 0.1706], ["Ga", 0.8333, 0.5, 0.1706], ["Ga", 0.0, 0.8333, 0.1706], ["Ga", 1.0, 0.3333, 0.1706], ["N", 0.0, 0.5, 0.1846], ["N", 0.1667, 0.8333, 0.1846], ["N", 0.0, 0.0, 0.1846], ["N", 0.1667, 0.3333, 0.1846], ["N", 0.3333, 0.6667, 0.1846], ["N", 0.3333, 0.1667, 0.1846], ["N", 0.5, 0.5, 0.1846], ["N", 0.6667, 0.8333, 0.1846], ["N", 0.5, 0.0, 0.1846], ["N", 0.6667, 0.3333, 0.1846], ["N", 0.8333, 0.6667, 0.1846], ["N", 0.8333, 0.1667, 0.1846], ["Ga", 0.0, 0.5, 0.2275], ["Ga", 0.1667, 0.8333, 0.2275], ["Ga", 0.0, 0.0, 0.2275], ["Ga", 0.1667, 0.3333, 0.2275], ["Ga", 0.3333, 0.6667, 0.2275], ["Ga", 0.3333, 0.1667, 0.2275], ["Ga", 0.5, 0.5, 0.2275], ["Ga", 0.6667, 0.8333, 0.2275], ["Ga", 0.5, 0.0, 0.2275], ["Ga", 0.6667, 0.3333, 0.2275], ["Ga", 0.8333, 0.6667, 0.2275], ["Ga", 0.8333, 0.1667, 0.2275], ["N", 0.1667, 0.6667, 0.2415], ["N", 0.3333, 1.0, 0.2415], ["N", 0.1667, 0.1667, 0.2415], ["N", 0.3333, 0.5, 0.2415], ["N", 0.5, 0.8333, 0.2415], ["N", 0.5, 0.3333, 0.2415], ["N", 0.6667, 0.6667, 0.2415], ["N", 0.8333, 1.0, 0.2415], ["N", 0.6667, 0.1667, 0.2415], ["N", 0.8333, 0.5, 0.2415], ["N", 0.0, 0.8333, 0.2415], ["N", 1.0, 0.3333, 0.2415], ["H", 0.3333, 1.0, 0.2638], ["H", 0.1667, 0.1667, 0.2638], ["H", 0.3333, 0.5, 0.2638], ["H", 0.5, 0.8333, 0.2638], ["H", 0.6667, 0.6667, 0.2638], ["H", 0.6667, 0.1667, 0.2638], ["H", 0.8333, 0.5, 0.2638], ["H", 0.0, 0.8333, 0.2638], ["H", 1.0, 0.3333, 0.2638], ["O", 0.8187, 0.6983, 0.6546], ["O", 0.0053, 0.4924, 0.957], ["Y", 0.5347, 0.8677, 0.6884], ["O", 0.5139, 0.0102, 0.8407], ["Y", 0.9731, 0.8331, 0.9271], ["O", 0.7202, 0.5522, 0.7125], ["O", 0.5659, 0.5151, 0.8437], ["Ti", 0.8598, 0.9518, 0.7897], ["O", 0.5118, 0.0036, 0.6572], ["O", 0.3994, 0.3866, 0.721], ["Y", 0.8308, 0.476, 0.9321], ["O", 0.7472, 0.9517, 0.7599], ["O", 0.3956, 0.2731, 0.7813], ["O", 0.1768, 0.3426, 0.6555], ["Y", 0.7554, 0.6263, 0.8119], ["O", 0.6504, 0.2614, 0.7203], ["O", 0.273, 0.6169, 0.7126], ["O", 0.8829, 0.2916, 0.7673], ["O", 0.1289, 0.3938, 0.8925], ["Ti", 0.5275, 0.8611, 0.8244], ["Ti", 0.8109, 0.3719, 0.7934], ["O", 0.6189, 0.4745, 0.9049], ["O", 0.2243, 0.0799, 0.846], ["O", 0.4962, 0.2343, 0.8577], ["Y", 0.2008, 0.6963, 0.8078], ["O", 0.8788, 0.1923, 0.8577], ["Ti", 0.0772, 0.9323, 0.8226], ["O", 0.8398, 0.1359, 0.9598], ["O", 0.905, 0.8174, 0.7844], ["Y", 0.147, 0.6695, 0.6802], ["O", 0.2765, 0.7242, 0.9011], ["Y", 0.2314, 0.2107, 0.7453], ["O", 0.0003, 0.0992, 0.7644], ["O", 0.5818, 0.701, 0.6921], ["Y", 0.9278, 0.6842, 0.7374], ["O", 0.9893, 0.0301, 0.8977], ["Y", 0.1134, 0.1679, 0.9371], ["O", 0.5954, 0.5663, 0.7795], ["O", 0.5183, 0.4975, 0.6558], ["Y", 0.344, 0.585, 0.8663], ["O", 0.1238, 0.8113, 0.7129], ["O", 0.687, 0.995, 0.9057], ["O", 0.7606, 0.0373, 0.707], ["Y", 0.9545, 0.4164, 0.8629], ["O", 0.7589, 0.3482, 0.8893], ["Ti", 0.6293, 0.4165, 0.8648], ["O", 0.5438, 0.7987, 0.8604], ["O", 0.4006, 0.8995, 0.7913], ["Y", 0.6449, 0.1273, 0.8775], ["O", 0.0024, 0.0693, 0.8206], ["Y", 0.2017, 0.5281, 0.9339], ["Y", 0.5803, 0.4055, 0.7473], ["Ti", 0.1456, 0.74, 0.8778], ["O", 0.3868, 0.6673, 0.8166], ["O", 0.3002, 0.0828, 0.7215], ["O", 0.4762, 0.9631, 0.7223], ["Y", 0.1214, 0.9756, 0.6843], ["O", 0.7556, 0.7574, 0.906], ["O", 0.3478, 0.6817, 0.6568], ["Ti", 0.0157, 0.2093, 0.6745], ["O", 0.539, 0.9988, 0.9601], ["O", 0.2978, 0.1614, 0.9598], ["Y", 0.6693, 0.1071, 0.7477], ["O", 0.3144, 0.1407, 0.6574], ["O", 0.1787, 0.3559, 0.9607], ["O", 0.7116, 0.9136, 0.8168], ["O", 0.864, 0.1996, 0.6546], ["O", 0.2075, 0.3954, 0.7702], ["Y", 0.4159, 0.1067, 0.8102], ["Y", 0.3363, 0.8876, 0.9349], ["O", 0.0148, 0.3274, 0.703], ["Y", 0.8349, 0.3586, 0.6852], ["O", 0.0003, 0.0411, 0.6544], ["O", 0.2845, 0.2208, 0.9002], ["O", 0.5195, 0.497, 0.9585], ["O", 0.0651, 0.1271, 0.7081], ["O", 0.1927, 0.9714, 0.7901], ["Ti", 0.6, 0.6285, 0.927], ["O", 0.9852, 0.4363, 0.8137], ["Ti", 0.6884, 0.9858, 0.9448], ["O", 0.6534, 0.3174, 0.6572], ["Ti", 0.6747, 0.6138, 0.6795], ["O", 0.1921, 0.9171, 0.8968], ["O", 0.8939, 0.8129, 0.8416], ["Y", 0.3548, 0.5035, 0.6865], ["O", 0.6611, 0.3231, 0.9592], ["Y", 0.0978, 0.2053, 0.8657], ["O", 0.1479, 0.8355, 0.9574], ["O", 0.156, 0.8381, 0.6539], ["Ti", 0.8856, 0.0045, 0.7273], ["Y", 0.4806, 0.2955, 0.9356], ["O", 0.656, 0.8124, 0.9583], ["O", 0.7669, 0.4477, 0.8352], ["Y", 0.2816, 0.8971, 0.7471], ["Y", 0.3949, 0.4663, 0.8002], ["O", 0.3297, 0.7075, 0.9607], ["O", 0.2223, 0.3766, 0.8343], ["O", 0.1196, 0.6752, 0.7645], ["O", 0.8077, 0.5116, 0.774], ["Y", 0.0393, 0.274, 0.7996], ["O", 0.8955, 0.8558, 0.717], ["O", 0.9889, 0.5065, 0.6535], ["O", 0.6305, 0.2203, 0.7876], ["O", 0.1619, 0.6086, 0.8538], ["Y", 0.4787, 0.1526, 0.6858], ["Y", 0.7854, 0.9002, 0.8699], ["O", 0.9666, 0.5364, 0.7133], ["O", 0.9832, 0.6293, 0.896], ["O", 0.9892, 0.9804, 0.9602], ["O", 0.4584, 0.1009, 0.9071], ["Y", 0.0967, 0.4829, 0.7402], ["Ti", 0.3208, 0.1, 0.8819], ["O", 0.1396, 0.8135, 0.8389], ["O", 0.8314, 0.6529, 0.9558], ["O", 0.4413, 0.5929, 0.9104]]}, "definitions": "The barrier for holes is the channel's valence edge less the insulator's, and that for electrons is the insulator's conduction edge less the channel's. By our own rule, the glass's valence edge passes over one filled level for every 20 anions, which in oxides usually puts it 0.2 to 0.7 eV under the highest, and with nitrogen can put it further. Its conduction edge passes over up to as many empty levels that are spread over fewer than ten atoms.", "run_times": ["r²SCAN and HSE06 on the channel's crystal (4 atoms): 11 s on 16 vCPUs (Intel Xeon).", "melt, quench and vibrations of the glass with PET-MAD, 6 runs (98 atoms): 1,587 to 1,662 s each on 4 vCPUs (AMD EPYC).", "r²SCAN relaxation of the glass in the DFT code, 6 runs (98 atoms): 84 to 285 s each on 16 vCPUs (AMD EPYC).", "levels of the glass in the DFT code, once with HSE06 and twice with dielectric-dependent PBE0, 6 runs (98 atoms): 215 to 351 s each on 16 vCPUs (AMD EPYC).", "melt and quench of the insulator on the channel with PET-MAD, 10 runs (283 atoms): 830 to 1,742 s each on 16 vCPUs (AMD EPYC, Intel Xeon).", "r²SCAN relaxation of the stack in the DFT code, 10 runs (373 atoms): 442 to 1,007 s each on 16 vCPUs (AMD EPYC, Intel Xeon)."]}